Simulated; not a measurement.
{"formula": "MgHfIrPd", "space_group": "F-43m", "property": "optical response and colour of a metal", "method": {"name": "r²SCAN", "program": "dft", "known_error": "In our tests on 21 metals, its reflectance near 633 nm missed the measured one by 4 percentage points in the median, but by 19 to 28 in copper, TiN and AuAl₂, and in an earlier test by 38 in VN."}, "notes": ["The spectrum is that of independent particles, without local fields or spin–orbit coupling. The free electrons' damping isn't calculated, but taken as 0.1 eV. The transitions between bands are smeared by 0.1 eV, and their lifetimes, which would smooth peaks and dips, are left out.", "A reflectance is a flat surface's at normal incidence, and the colour is that of its mirror reflection in daylight. They and ε are means over polarisations. The film is free-standing and has that mean ε, and the sunlight is AM1.5G. The sphere is far smaller than the wavelength, and a value for a range is a mean over photon energy. The dip is the lowest clear local minimum from 390 to 750 nm, and its place is only rough.", "The lowest plasmon is taken as the first energy at which ε₁ rises through zero with an ε₂ under 2, or under 5 if that zero is sharp. The strongest peak of energy loss can lie far higher. Over 8 eV ε₁ often grazes zero, so the plasmon can be many eV wide, and another zero could have counted. Its energy hasn't been tested against measurement."], "structure": {"cell": {"a": 6.412}, "sites": [["Mg", "4a", 0, 0, 0], ["Hf", "4b", 0.5, 0.5, 0.5], ["Ir", "4c", 0.25, 0.25, 0.25], ["Pd", "4d", 0.75, 0.75, 0.75]], "relaxed_in": "r²SCAN", "starting_structure": "a calculated one from the Alexandria database"}, "values": {"unscreened_plasma_energy_of_free_electrons_eV": 5.86, "lowest_plasmon_eV": 13.61, "interband_onset_eV": null, "reflectance_percent": {"450 nm": 36, "550 nm": 41, "633 nm": 59, "650 nm": 62}, "permittivity_at_633_nm": {"ε1": -6.2, "ε2": 8.3}, "dip_in_reflectance": {"wavelength_nm": 480, "reflectance_percent": 33}, "interband_ε2": {"0.5 eV": 48, "0.75 eV": 48, "1 eV": 37, "1.25 eV": 26, "1.5 eV": 12, "2 eV": 7.6, "3 eV": 9.5, "5 eV": 10}, "plasmonic_quality_−ε1/ε2_at_633_nm": 0.75, "colour_CIELAB": {"L*": 72, "a*": 12, "b*": 11, "C*": 16}, "sunlight_absorbed_by_an_opaque_piece_percent": 37, "daylight_through_a_10_nm_film_percent": 48, "absorption_of_a_small_sphere_in_water_um2_per_um3": {"400 to 700 nm": 24, "700 to 1350 nm": 4.8}, "mean_interband_ε2_from_800_to_2500_nm": 35}, "ground_state": {"method": "r²SCAN", "program": "dft", "energy_above_hull_meV_per_atom": 66, "magnetic_order": "none"}, "notes_on_the_results": {"notes": ["The mean ε₁ first rises through zero at 2.36 eV, but with an ε₂ of 7.2 that is too damped to count as a plasmon. The lowest zero that is sharp, or has little loss, is the plasmon at 13.61 eV.", "Up to 8 eV, the mean ε₂ of the transitions between bands has local peaks of 12 at 3.5 eV and 13 at 5.4 eV. It is already over 1 at 0.3 eV, the lowest energy that is looked at, so no onset is given. A clear window, in which it stays under 1 just above the plasmon, is looked for only where the plasmon lies under 5 eV.", "Between 0.5 and 5 eV, a small sphere of it in water absorbs with its most prominent peak at 2.19 eV, where its cross-section for each volume is 31 μm² per μm³ and ε is −2.3 + 7.3i. By 5 eV that cross-section has risen further, to 38. The sphere's plasmon needs ε₁ near −3.5 and a small ε₂."]}, "run_times": {"this_property": ["r²SCAN single point with independent-particle optics (4 atoms, 1,024 k-points, 73 bands, k·p interpolation between the k-points): 31 s on 4 vCPUs (AMD EPYC)."]}}